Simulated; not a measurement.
{"formula": "WFePd4", "space_group": "P4/mmm", "property": "magnetocrystalline anisotropy and orbital moments", "method": {"name": "r²SCAN with spin–orbit coupling, in the projected form, by second variation, summed by tetrahedra", "program": "dft", "known_error": "On 20 ferromagnetic metals in our tests, given their measured structures and orders, it had the measured easy direction for 16 and the anisotropy constant within a factor of two for 10, but another order can reverse its sign. r²SCAN has no unique form for spins that can tilt. On 60 random magnets with small cells, in the DFT code but with smearing, older PAW data and coarser k-meshes, the spin–orbit part in its multicollinear form, which we trust less, differed from the projected form's by a median of 21%, and had the other sign for 6. In the projected form, second variation came within 10% of self-consistent runs for 56 of the 58 of those that had both."}, "notes": ["These values belong to the calculated collinear order, which may well not be the real one, and another order would have others.", "With so heavy an element, second variation can be a third off a self-consistent result.", "The anisotropy is for 0 K, and includes the dipolar energy. We haven't tested the orbital moments against measurements.", "An element's sites are numbered as they come in the structure.", "The remaining notes are on the crystal's structure and ground state.", "r²SCAN puts the magnetic metals Cr, Fe and Co too low in energy beside many of their compounds, so one that has been made can seem unstable, most of all where that element is among its competing phases.", "r²SCAN can give a metal moments that are too large, or that the real one lacks, and can choose the wrong order."], "caution": "The crystal's structure or ground state is in some doubt; see the notes after the results.", "structure": {"cell": {"a": 2.752, "c": 11.566}, "sites": [["W", "1a", 0, 0, 0], ["Fe", "1d", 0.5, 0.5, 0.5], ["Pd", "2g", 0, 0, 0.3464], ["Pd", "2h", 0.5, 0.5, 0.167]], "relaxed_in": "r²SCAN", "starting_structure": "a calculated one from the Alexandria database"}, "values": {"anisotropy_constant_MJ_per_m3": 0.67, "anisotropy_energy_meV_per_magnetic_atom": 0.37, "easy_axis": "c", "direction_is_clear_of_the_k_point_error": true, "orbital_moments_μB": {"spins along c": {"Fe": 0.058, "Pd1": 0.027, "Pd2": 0.006}, "spins along a": {"Fe": 0.042, "Pd1": 0.031, "Pd2": 0.004}}}, "ground_state": {"method": "r²SCAN", "program": "dft", "energy_above_hull_meV_per_atom": 35, "magnetic_order": "antiferromagnetic", "kind_of_order_is_decided_in_this_method": false}, "notes_on_the_results": {"notes": ["In the calculated order, spins are parallel out to 11.34 Å, and opposed in all of the Fe–Fe pairs at 11.57 Å and in none at 11.67 Å. The real crystal's pattern can be another.", "Spin–orbit coupling is added to the collinear state by second variation. In r²SCAN the spin moments within atomic spheres are Fe ±3.36, Pd1 ±0.31, Pd2 ±0.05 μB. The magnetic atoms are taken to be those of Fe.", "The easy axis is c. Spins at right angles to it, along a, cost 0.369 meV per magnetic atom more, so K = 0.67 MJ/m³, to within about 0.04 from the k-points and how they are summed.", "In meV per magnetic atom, the energy along a less that along c is made of +0.53 from spin–orbit coupling in second variation with smearing, +0.05 from removing the smearing and −0.20 from the dipolar fields between the atoms (without a sample's shape). Half the change in each element's spin–orbit energy is W +0.35, Fe +0.21, Pd −0.06. That splits what two elements cause together equally between them, and would add up to the first part if second order were exact.", "Orbital moments are means over a site's atoms, projected on orthogonalised (Löwdin) atomic orbitals, in second variation, and positive where parallel to the atom's spin.", "The dipolar part is summed over the spin density of the run without spin–orbit coupling. It leaves out each atom's field on itself, taking an atom to be all the points that lie nearest to it.", "In its projected form, r²SCAN sees the spin density only along the direction that is being tested, so a tilt of the spins away from that direction has no exchange field.", "The finest k-mesh has 1,936 points. The directions' energies are summed on it by tetrahedra, which have no smearing but converge more slowly with the k-mesh. The density, the spin and orbital moments and the elements' shares have a Gaussian smearing of 0.1 eV. The PAW data and the cutoff, of 561 eV, are the defaults of the DFT code.", "The remaining notes are on the crystal's structure and ground state.", "The magnetic order is undecided, since the lowest states are too close to rank with confidence."]}, "run_times": {"this_property": ["r²SCAN single point (12 atoms, 242 k-points, spin-polarised): 34 s on 4 vCPUs (Intel Xeon).", "NumPy and SciPy, dipolar sum over the spin density: 6 s on 4 vCPUs (Intel Xeon).", "r²SCAN single point with force-theorem magnetic anisotropy, continued from the converged state, 2 runs (12 atoms, 242 k-points, spin-polarised): 2.0 min and 6.1 min (1,936-point k-mesh for the non-self-consistent bands) on 4 vCPUs (Intel Xeon).", "Together these used 35 vCPU-minutes."]}}